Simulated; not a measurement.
{"title": "A matched pair for the selective deposition of Ru: Ru(PhEt)(Et-chd), with no inhibitor, on TaN(100) and on SiO₂", "precursor": "Ru(PhEt)(Et-chd) [(1-ethyl-1,4-cyclohexadiene)(ethylbenzene)ruthenium]", "co-reactant": "H₂ [hydrogen]", "series": ["Selective deposition: Ru(PhEt)(Et-chd) [(1-ethyl-1,4-cyclohexadiene)(ethylbenzene)ruthenium], with no inhibitor, on two surfaces. The first is each member in turn, and the second is amorphous SiO₂ with 4.1 OH per nm²", "Selective deposition: each precursor, with no inhibitor, on two surfaces. The first is bare cubic TaN(100), distorted, and the second is amorphous SiO₂ with 4.1 OH per nm²"], "method": "Plane-wave PAW DFT, on periodic slabs. Learned potentials quenched any glass and proposed the poses and paths, and r²SCAN+rVV10 refined the lowest, so it gives the structures, bond lengths and charges. The other functionals' energies are single points on those structures, with hybrids only where the slab has a gap. A lower pose or path may exist, and only a few sorts of first reaction were searched.", "known_errors": "Such calculations failed our test of whether they predict a measured selectivity. A kinetic rule, which we fixed beforehand, turned their energies into a call of growth on one surface, on the other, or with no selectivity. It was right for 22 of 50 published cases (44%), where always saying “no selectivity” is right for 25. Of the 25 selective cases it got 6 and had 3 backwards, and it called 9 of the other 25 selective. Where all the functionals agreed it was right for 19 of 38. On 24 further cases it got 11, as does that same guess. This tests the slabs, the energies and that rule together, and says nothing of any one energy's accuracy. The simpler comparisons of rates that are given here weren't tested themselves, and neither they nor the methods' agreement should be read as a forecast of whether or where a film grows. Each surface is one small, ideal patch, which is taken to stay as it is. A rate is that of the most reactive site that was found, however scarce, so a face with few such sites can seem as reactive as one with many. Steps, grain boundaries, dirt, later reactions, the precursor's decomposition in the gas and the growth of nuclei are left out, so a ratio of first steps' rates isn't a film's selectivity. This method's transition states missed our check against measurements: r²SCAN+rVV10 put 18 of 19, mostly of small molecules on silicon and metals, lower against the gas than experiments do, and was off by 0.38 eV on average (76% of their mean size, or 3.7 decades in a rate at 250 °C), and rev-vdW-DF2 by 0.30 eV (59%). A second check judged r²SCAN+rVV10's mean errors by pass marks that we fixed beforehand. Its measurements are mostly of small molecules, and its desorptions mostly of weakly bound ones, near 200 K. The 55 free-energy barriers to desorption from metals were 22% off, mostly too high, which passes, but is no better than guessing one value for all (rev-vdW-DF2 was 30% off, mostly too low, and misses). Without Au and Ag r²SCAN+rVV10's error is 32%, which would miss. The 31 on bare oxides and graphite were 18% off, which passes (rev-vdW-DF2 was 29% off, and misses). The 20 prefactors of desorption were 1.5 decades off, mostly too high, which only just passes, but is no better than guessing one value for all. The 16 free-energy barriers to a first reaction on metals were 26% off, mostly too low, which misses (rev-vdW-DF2 was 26% off, mostly too low, and misses). The 14 free-energy barriers to a layer's decomposition on metals were 51% off, mostly too high, which misses, and is no better than guessing one value for all (rev-vdW-DF2 was 50% off, and misses). The worst was four times too high, in a perfect layer that left its fragments no free site, and 3 more layers gave no value. The 10 chances that a precursor reacts at a collision were 4.2 decades off, too high in 8, which misses, and is no better than guessing one value for all (rev-vdW-DF2 was 4.0 decades off, too high in 8, and misses). About half of those references are our estimates from the dose that saturates a face, whereas the calculation is for its best site. The 12 chances that H₂ or CH₄ reacts at a collision with a metal were 1.6 decades off, too high in 12, which passes (rev-vdW-DF2 was 1.0 decades off, too high in 10, and passes). The 43 full layers' densities were 27% off, which misses. On metals the outcome was right for 42 of 43 molecules that react on heating, and 18 of 27 that leave whole, which misses. Another 5 of its slowest cases hadn't ended. No rate was checked for a precursor of Mo, Ru or Hf, on a native oxide, or for any precursor on a layer. The TaN(100) slab isn't in its lowest form. The values here count from the slab as it was prepared, unless they say otherwise. We didn't test whether a state has taken a lower form. Our TaN(100) has only three planes, which may be too few. The SiO₂ slab isn't in its lowest form. The values here count from the slab as it was prepared, unless they say otherwise.", "definitions": "Energies are electronic ones, in eV, with no zero-point term. A binding energy, a top and a reaction energy count from the surface and the molecule apart, and are negative where they lie lower. A reaction's top is its highest saddle, or what stands in for one, and its products may lie higher still. Its barrier is that top above the whole molecule's bound state, as it's given. No barrier was searched between that state and the gas or a path's start, so the desorption barrier is taken as the binding's size. A reaction's values are those of the site where its path was followed, and its product may lie lower at another. A table of the fastest reaction's rates takes each method's own fastest at each temperature. A star marks what is bound to the surface, and ·H a molecule or ligand that has taken up a hydrogen.", "rates": {"about": "Rates are by transition-state theory, from each named method's energies on r²SCAN+rVV10's structures, with a value for each temperature. The spread is the range of the methods' logarithms. rev-vdW-DF2 and optB88-vdW are close kin, so their agreement shows little. Gases are ideal, with their translation, rigid rotation, symmetry number and spin. Calculated vibrations are r²SCAN+rVV10's harmonic ones, of the whole molecule and of the surface's light atoms that it engages. A small imaginary one counts as real, and any under 50 cm⁻¹ is raised to that. Estimated vibrations come from a rule of ours, which turns a gas's rigid motions into soft vibrations and is fitted to calculated ones, so their prefactors are only typical ones. On 919 calculated states, most of them outside that fit, it misses the free energy's thermal part by 12% on average (about 13-fold in a rate at 280 °C), and by far more with bulky ligands, so it's shifted to match a like calculated state where there is one. Where H₂ meets a precursor's fragment, the estimate for a top or an added product is instead the median of the like calculated ones, which misses those by 7% on average. Every site is taken to cover 0.2 nm², to match the calculated one, to ignore its neighbours and to trap each molecule that strikes it while it's empty. Desorption follows from that by detailed balance. “At once” marks a constant over kT/h, about 10¹³ s⁻¹, where this theory fails and no spread is given. A reaction's rate is how fast an unreacted site is converted for good, if that were its only reaction. A product can fall back until its by-product leaves, or until a further step uses it up, which is assumed to take a second. Only the time that a site spends unreacted is counted, so a rate can exceed that step's. An H atom that splits off an arriving molecule on a metal is assumed not to return. The rate includes the wait for a molecule, so it can't exceed the collisions, and methods that all reach that limit may still differ on the barrier. Tunnelling, other conformers and a weakly bound molecule's free gliding are left out, so the spread isn't the whole error. These are single steps on an ideal face, and not rates of growth.", "celsius": [150, 250, 350], "pressures_Pa": {"precursor": 10, "co-reactant": 100}}, "surfaces": {"TaN(100)": {"is": "bare cubic TaN(100), distorted", "note": "Real cubic TaN has vacancies. This perfect, thin slab distorts, which lifts one top N in four and lowers the energy by about 0.17 eV for each top Ta. That pattern is this cell's, not a measured one, and an adsorbate can change it.", "work_function_eV": {"r²SCAN+rVV10": 3.34}}, "SiO₂": {"is": "amorphous SiO₂ with 4.1 OH per nm²", "note": "This is one patch of 1.5 nm² of one glass, whose sites differ from each other and from other patches'. It has strained small rings, and hollows about 5 Å deep.", "its_form_here": "These are the values of another form of the surface, 0.02 eV below the prepared one in r²SCAN+rVV10, to which it relaxed once a molecule was taken off.", "slab's_band_edges_from_the_vacuum_eV": {"r²SCAN+rVV10": {"highest_filled": -7.92, "lowest_empty": -1.73}, "HSE06-D3(BJ)": {"highest_filled": -8.86, "lowest_empty": -1.54}}}}, "precursor_on_the_clean_surfaces": {"TaN(100)": {"doubts": ["Some of these results are doubtful; see the notes after them."], "whole_molecule": {"shortest_distances_Å": {"its C to the face's Ta": 2.22, "its Ru to the face's N": 2.15}, "its_most_stretched_bond": "Ru–C, by 88%", "bader_charge_of_the_bound_molecule_e": -1.33, "binding_energy_eV": {"r²SCAN+rVV10": -3.01, "rev-vdW-DF2": -2.34, "optB88-vdW": -2.62, "spread": "0.67 eV (22%)"}, "vibrations": "calculated"}, "fastest_reaction_by_r²SCAN+rVV10_at_250_C": {"equation": "Ru(PhEt)(Et-chd) → Ru(Et-chd)* + PhEt*", "doubts": ["Some of these results are doubtful; see the notes after them."], "sort": "scission of its Ru–PhEt bond", "lengths_at_its_top_Å": {"Ru–C, parting": 4.26}, "bader_charge_of_the_gas's_atoms_at_its_end_e": -1.49, "reaction_energy_eV": {"r²SCAN+rVV10": -3.7, "rev-vdW-DF2": -2.92, "optB88-vdW": -3.33, "spread": "0.78 eV (21%)"}, "vibrations": "calculated", "log10_prefactor_per_second_at_250_C": 13.5, "notes_on_the_results": {"doubts": ["One of its bonds parts where no saddle was located, so its saddle is that of another stage."]}}, "other_reactions": [{"equation": "Ru(PhEt)(Et-chd) → Ru(PhEt)* + Et-chd*", "doubts": ["Some of these results are doubtful; see the notes after them."], "r²SCAN+rVV10": {"reaction_energy_eV": -3.68}, "notes_on_the_results": {"doubts": ["One of its bonds parts where no saddle was located, so its saddle is that of another stage.", "On its path the molecule comes near its periodic image, so the values include that contact.", "Its reaction energy is that of a lower form of the product, to which no way was calculated."]}}, {"equation": "Ru(PhEt)(Et-chd) → C₁₆H₂₁Ru* + H*, by C–H scission, on the face's metal atoms", "doubts": ["Some of these results are doubtful; see the notes after them."], "r²SCAN+rVV10": {"reaction_energy_eV": -3.56}, "notes_on_the_results": {"doubts": ["Its reaction energy is that of a lower form of the product, to which no way was calculated."]}}, {"equation": "Ru(PhEt)(Et-chd) → C₁₆H₂₁Ru* + H*, by C–H scission, with the H going to the face's N", "doubts": ["Some of these results are doubtful; see the notes after them."], "r²SCAN+rVV10": {"reaction_energy_eV": -2.98}, "notes_on_the_results": {"doubts": ["Its reaction energy is that of a lower form of the product, to which no way was calculated."]}}], "notes_on_the_results": {"doubts": ["The bound molecule has a bond far longer than in the gas (Ru–C, by 88%), so it's only loosely called whole. Its binding, and the barriers that count from it, are those of a molecule that has already opened or partly come apart.", "The single point of the bound molecule has a force of 0.17 eV/Å, where the run that made its structure had 0.03. That run had no spin, and the single point has moments."]}}}, "co_reactant_on_the_clean_surface": {"TaN(100)": {"doubts": ["Some of these results are doubtful; see the notes after them."], "whole_molecule": {"shortest_distances_Å": {"its H to the face's Ta": 2.24}, "bader_charge_of_the_bound_molecule_e": 0.0, "binding_energy_eV": {"r²SCAN+rVV10": -0.19, "rev-vdW-DF2": -0.08, "optB88-vdW": -0.08, "spread": "0.11 eV (58%)"}, "vibrations": "calculated", "desorption": {"log10_rate_constant_per_second": {"r²SCAN+rVV10": ["at once", "at once", "at once"], "rev-vdW-DF2": ["at once", "at once", "at once"], "optB88-vdW": ["at once", "at once", "at once"]}}}, "fastest_reaction_by_r²SCAN+rVV10_at_250_C": {"equation": "H₂ → H* + H*, on the face's metal atoms", "doubts": ["Some of these results are doubtful; see the notes after them."], "sort": "scission of its H–H bond on the face's metal atoms", "lengths_at_its_top_Å": {"H–H, parting": 1.07}, "bader_charge_of_the_gas's_atoms_at_its_end_e": -0.92, "barrier_eV": {"r²SCAN+rVV10": 0.33, "rev-vdW-DF2": 0.38, "optB88-vdW": 0.4, "spread": "0.07 eV (21%)"}, "top_eV": {"r²SCAN+rVV10": 0.13, "rev-vdW-DF2": 0.3, "optB88-vdW": 0.32, "spread": "0.19 eV (146%)"}, "reaction_energy_eV": {"r²SCAN+rVV10": -1.17, "rev-vdW-DF2": -0.83, "optB88-vdW": -0.94, "spread": "0.34 eV (29%)"}, "vibrations": "calculated", "log10_prefactor_per_second_at_250_C": 12.2, "notes_on_the_results": {"doubts": ["By r²SCAN+rVV10 at 250 °C its H could return within a second, so its rate holds only if that H is carried off."]}}, "log10_rate_of_the_fastest_reaction_per_site_per_second": {"r²SCAN+rVV10": [2.4, 2.7, 2.9], "rev-vdW-DF2": [0.4, 1.1, 1.5], "optB88-vdW": [0.2, 0.9, 1.4], "spread": [2.2, 1.8, 1.5]}, "other_reactions": [{"equation": "H₂ → H* + H*, with one H going to the face's N", "r²SCAN+rVV10": {"top_eV": 0.4, "reaction_energy_eV": -0.54}, "notes_on_the_results": {"doubts": ["At 250 °C its product mostly falls back."]}}], "notes_on_the_results": {"doubts": ["The single point of the bound molecule has a force of 0.13 eV/Å, where the run that made its structure had 0.02. That run had no spin, and the single point has moments."]}}}, "co_reactant_on_what_the_precursor_leaves_at_250_C": {"SiO₂": {"the_fragment": "It's the product of O–H* + Ru(PhEt)(Et-chd) → O–Ru(PhEt)(Et-chd·H)*. The fragment is taken as given. By r²SCAN+rVV10 at 250 °C and 10 Pa it forms at 10^3.9 s⁻¹ for each site, and falls back at 10^7.6 s⁻¹. That first reaction has doubts of its own. ·H₂ marks a ligand that has taken up two hydrogens. An atom that is called the face's may be the fragment's.", "cell": "1.45 nm², 140 atoms before the gas, 1×1 k-points and 540 eV", "whole_molecule": {"shortest_distances_Å": {"its H to the face's O": 2.64}, "bader_charge_of_the_bound_molecule_e": 0.0, "binding_energy_eV": {"r²SCAN+rVV10": -0.07, "rev-vdW-DF2": -0.08, "optB88-vdW": -0.11, "HSE06-D3(BJ)": -0.09, "ωB97M-V": -0.09, "spread": "0.04 eV"}, "vibrations": "calculated", "desorption": {"log10_rate_constant_per_second": {"r²SCAN+rVV10": ["at once", "at once", "at once"], "rev-vdW-DF2": ["at once", "at once", "at once"], "optB88-vdW": [12.9, 12.9, 13.0], "HSE06-D3(BJ)": ["at once", "at once", 13.1], "ωB97M-V": ["at once", "at once", 13.1]}}}, "fastest_reaction_by_r²SCAN+rVV10_at_250_C": {"equation": "Ru(PhEt)(Et-chd·H)* + H₂ → RuH(PhEt)(Et-chd·H)* + H*, with that H on an atom that held the fragment, and then RuC₁₆H₂₄ leaves to the gas", "doubts": ["Some of these results are doubtful; see the notes after them."], "sort": "scission of its H–H bond across the fragment's bond to the face", "lengths_at_its_top_Å": {"H–H, parting": 0.75, "H–O, forming": 2.53, "Ru–H, forming": 3.1}, "barrier_eV": {"r²SCAN+rVV10": 0.83, "rev-vdW-DF2": 0.83, "optB88-vdW": 0.8, "HSE06-D3(BJ)": 0.71, "ωB97M-V": 0.74, "spread": "0.12 eV (14%)"}, "reaction_energy_with_the_by_product_in_the_gas_eV": {"r²SCAN+rVV10": 1.11, "rev-vdW-DF2": 1.04, "optB88-vdW": 1.51, "HSE06-D3(BJ)": 1.09, "ωB97M-V": 1.23, "spread": "0.47 eV (42%)"}, "desorption_barrier_of_the_by_product_eV": {"r²SCAN+rVV10": 1.49, "rev-vdW-DF2": 1.35, "optB88-vdW": 1.76, "HSE06-D3(BJ)": 1.61, "ωB97M-V": 1.59, "spread": "0.41 eV (28%)"}, "vibrations": "calculated and estimated", "log10_prefactor_per_second_at_250_C": 12.2, "notes_on_the_results": {"doubts": ["Its saddle is very loose, or another motion's.", "Its by-product was taken away and the rest relaxed. A short scan of any bond that held it met nothing harder than the reaction itself, but no saddle was searched for, so the rate is an upper limit.", "A path with a saddle 0.68 eV lower was passed over, for its poorer product or its other stages."]}}, "log10_rate_of_the_fastest_reaction_per_site_per_second": {"r²SCAN+rVV10": [-4.1, -2.4, -1.2], "rev-vdW-DF2": [-4.1, -2.4, -1.2], "optB88-vdW": [-3.3, -1.9], "HSE06-D3(BJ)": [-1.9, -0.7, 0.1], "ωB97M-V": [-3.2, -1.7, -0.4]}, "other_reactions": [{"equation": "Ru(PhEt)(Et-chd·H)* + H₂ → RuH(PhEt)* + Et-chd·H₂", "r²SCAN+rVV10": {"reaction_energy_with_the_by_product_in_the_gas_eV": 0.34}, "notes_on_the_results": {"doubts": ["A path with a saddle 0.34 eV lower was passed over, for its poorer product or its other stages."]}}, {"equation": "Ru(PhEt)(Et-chd·H)* + H₂ → Ru(Et-chd·H)(H₂)* + PhEt", "doubts": ["Some of these results are doubtful; see the notes after them."], "r²SCAN+rVV10": {"reaction_energy_with_the_by_product_in_the_gas_eV": 1.36}, "notes_on_the_results": {"doubts": ["Its top is a constrained structure, and no saddle."]}}]}}, "comparison": {"about": "These are calculated steps on ideal slabs, and no forecast of whether or where a film grows, even where the methods agree. A rule that we built on such steps called 22 of 50 published cases of selective deposition rightly (44%), where always saying “no selectivity” gets 25. What follows comes from the same states as the rates above. The precursor's uptake is how often an empty site gains it for at least a second. Where the bound molecule stays that long, every collision is assumed to count, less any that a calculated saddle before that state turns back. Otherwise it's the collisions times the chance of its likeliest reaction that leaves its central atom there. It has a range where a product can fall back or carry that atom off, or where the whole molecule, if it ignored its neighbours, would fill most sites but leaves within a second, as the further step that uses that state up takes a second or no time. Where r²SCAN+rVV10 has a by-product leave within that second, its calculated exit is the further step, and gives no range.", "log10_of_the_precursor's_uptake_on_TaN(100)_over_that_on_SiO₂": {"r²SCAN+rVV10": ["0.0 to 4.4", "0.2 to 7.4", "0.9 to 8.5"], "rev-vdW-DF2": ["0.5 to 6.6", "1.4 to 9.2", "2.1 to 9.3"], "optB88-vdW": [0.9, "0.0 to 4.6", "0.0 to 5.8"], "spread": [5.7, 4.6, 3.5]}, "at_250_C": "By r²SCAN+rVV10, on TaN(100) the precursor binds by 3.0 eV and stays, and is assumed to be taken up at every collision, which is an upper limit, as any barrier on its way in is left out. On TaN(100) its bound state already has a bond far longer than in the gas, and so is partly reacted. On SiO₂ the precursor is taken up by reacting (O–H* + Ru(PhEt)(Et-chd) → O–Ru(PhEt)(Et-chd·H)*), at very roughly 10^-3 s⁻¹, or at very roughly 10^4 s⁻¹ if that product, which can fall back, is used up at once. On SiO₂ the top is approximate, so the rate is rough. On SiO₂ part of that reaction's way has no calculated top, so the rate may be too high. On SiO₂ that reaction may have an easier way than the one that is given, so the rate may be too low. Its calculated uptake is left undecided between the two by r²SCAN+rVV10 and optB88-vdW, but at least tenfold faster on TaN(100) by rev-vdW-DF2."}, "run_times": {"about": "Measured hours of all the calculations that this pair draws on, most of which other records share. A card is a GPU.", "programs": ["dft", "dft", "PET-MAD-S 1.6.0", "dft-python", "simple-dftd3 1.7"], "r²SCAN+rVV10": {"core_hours": 4339.54, "card_hours": 0.61}, "rev-vdW-DF2": {"core_hours": 169.62}, "optB88-vdW": {"core_hours": 169.02}, "HSE06-D3(BJ)": {"core_hours": 30.07, "card_hours": 0.14}, "ωB97M-V": {"core_hours": 180.86, "card_hours": 0.37}, "searches, and other runs": {"core_hours": 732.52, "card_hours": 0.27}}}